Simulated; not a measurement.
{"material": "amorphous Si₀.₉Sc₀.₁O₁.₉₅ on InAlAs₂", "family": "amorphous insulators on silicon, germanium and other cubic channels", "design": {"channel": "InAlAs2", "host": "Si", "guest": "Sc", "share": 0.1, "nitrogen": 0}, "what": "one periodic stack of amorphous Si₀.₉Sc₀.₁O₁.₉₅ and InAlAs₂(001), with two interfaces", "formula": "Al24In24Sc6As40O119Si49", "method": "A stack is periodic, with two abrupt interfaces on InAlAs₂(001), and has no native oxide, interlayer, hydrogen or fixed charge. Both of the channel's faces end in Al and In. The insulator has just enough extra anions to take the electrons of the faces' cut bonds. The channel is an unstrained, ordered cell of eight atoms, and not a random alloy. The insulator was melted and quenched between the faces by the learned potential PET-MAD, with every mass set to 25 u, under restraints that keep the channel whole, its back bonds free of anions, the anions apart and the film unpolarised. Then r²SCAN relaxed it for up to about eight steps at one k-point, with the channel's inner planes held, and lined up the two sides by the potentials at their atoms. The insulator's edges are medians over 6 cells of the glass alone, which PET-MAD quenched and r²SCAN relaxed. They are from PBE0 with 1/ε∞ of exact exchange, in one snapshot of PET-MAD's zero-point and 300 K vibrations. The channel's edges are HSE06's at r²SCAN's lattice, with the valence edge raised as spin–orbit coupling raises r²SCAN's. The code is our DFT code, but for the channel's lattice and spin–orbit shift and the glass's ε∞, which are VASP's.", "check_against_measurements": {"summary": "This method failed its check, against internal photoemission from one group on 12 channels and photoemission from seven groups on silicon. Between channels, a change in the insulator's conduction edge over the channel's valence edge was 0.68 eV off (root mean square), where 0.5 was allowed and predicting no change gives 0.70. A change of insulator was 0.69 eV off for electrons, against 0.64, and 0.87 for holes, against 0.92. Without silica, both were about twice as far off as predicting no change. Against internal photoemission, the conduction edges of insulators other than silica lay 0.5 eV too low on silicon, on average, and 0.5 eV too high on germanium. Barriers for holes were 0.7 eV too high on average, and Al₂O₃'s and HfO₂'s on silicon 0.9 to 2.3 eV too high. Nine of the alloy channels weren't compared, SiGe among them. The channel's gap, which the barrier for electrons subtracts, is unchecked, as are the density, the permittivity and the bonds.", "properties": {}}, "caveats": ["The potential feels no long-range field, and it sets where the ions near the interface end up, and so the interface's dipole. Melting eight pairs again in r²SCAN moved their mean barriers by up to 0.7 eV, and the standard errors leave that out.", "A stack has a gap if r²SCAN gives it over 0.3 eV at its one k-point. The others are averaged in, and the mean is unsound if they are the majority.", "By our own rule, a cell is partly crystallised if its cations' strongest Bragg peak is over half a perfect crystal's. Glassy ones have 0.15 to 0.4 of it, and some lie between.", "The hybrid's gaps of these glasses can miss those of real films by about 2 eV either way. Silica's is 9.9 eV against a measured 8.9 (Afanas'ev and Stesmans, 2000)."], "this_stack": {"electron_barrier_ev": 3.912, "hole_barrier_ev": 3.849, "r2scan_gap_at_one_k_point_ev": 1.253}, "mean_of_all_stacks": {"electron_barrier_ev": 3.291, "hole_barrier_ev": 4.475, "percent_with_a_gap": 90.0}, "partly_crystallised": false, "strongest_bragg_peak_of_the_cations": 0.147, "mean_atom_of_the_channel_faces": {"bonds_to_insulator_anions": 2.062, "bonds_to_insulator_cations": 0.188, "bonds_along_the_face": 0.0, "share_with_under_four_bonds": 0.062}, "largest_force_left_ev_angstrom": 0.087, "quench_ps": 13.8, "structure_from_learned_potential": {"lattice_angstrom": [[11.771, 0.0, 0.0], [0.0, 11.771, 0.0], [0.0, 0.0, 34.325]], "sites_fractional": [["Al", 0.0232, 0.0014, 0.4351], ["In", 0.252, 0.2659, 0.4199], ["Al", 0.9931, 0.5171, 0.4485], ["In", 0.2641, 0.7509, 0.4194], ["Al", 0.4821, 0.0055, 0.4363], ["In", 0.7707, 0.2766, 0.4291], ["Al", 0.4736, 0.4958, 0.4388], ["In", 0.7532, 0.7678, 0.4231], ["As", 0.0936, 0.3809, 0.3861], ["As", 0.3963, 0.1334, 0.3861], ["As", 0.1149, 0.8789, 0.3845], ["As", 0.3955, 0.621, 0.3802], ["As", 0.6133, 0.3855, 0.3892], ["As", 0.8985, 0.1293, 0.3903], ["As", 0.5977, 0.8818, 0.3872], ["As", 0.8986, 0.6296, 0.3913], ["Al", 0.0001, 0.2487, 0.3427], ["In", 0.2545, 0.0059, 0.3436], ["Al", 0.0026, 0.7517, 0.3431], ["In", 0.2439, 0.4956, 0.3439], ["Al", 0.5102, 0.2595, 0.3433], ["In", 0.7525, 0.0061, 0.3465], ["Al", 0.5017, 0.753, 0.3411], ["In", 0.7537, 0.5032, 0.3456], ["As", 0.1142, 0.125, 0.3001], ["As", 0.3858, 0.375, 0.3001], ["As", 0.1142, 0.625, 0.3001], ["As", 0.3858, 0.875, 0.3001], ["As", 0.6142, 0.125, 0.3001], ["As", 0.8858, 0.375, 0.3001], ["As", 0.6142, 0.625, 0.3001], ["As", 0.8858, 0.875, 0.3001], ["Al", 0.0, 0.0, 0.2572], ["In", 0.25, 0.25, 0.2572], ["Al", 0.0, 0.5, 0.2572], ["In", 0.25, 0.75, 0.2572], ["Al", 0.5, 0.0, 0.2572], ["In", 0.75, 0.25, 0.2572], ["Al", 0.5, 0.5, 0.2572], ["In", 0.75, 0.75, 0.2572], ["As", 0.1142, 0.375, 0.2143], ["As", 0.3858, 0.125, 0.2143], ["As", 0.1142, 0.875, 0.2143], ["As", 0.3858, 0.625, 0.2143], ["As", 0.6142, 0.375, 0.2143], ["As", 0.8858, 0.125, 0.2143], ["As", 0.6142, 0.875, 0.2143], ["As", 0.8858, 0.625, 0.2143], ["Al", 0.0, 0.25, 0.1715], ["In", 0.25, 0.0, 0.1715], ["Al", 0.0, 0.75, 0.1715], ["In", 0.25, 0.5, 0.1715], ["Al", 0.5, 0.25, 0.1715], ["In", 0.75, 0.0, 0.1715], ["Al", 0.5, 0.75, 0.1715], ["In", 0.75, 0.5, 0.1715], ["As", 0.1142, 0.125, 0.1286], ["As", 0.3858, 0.375, 0.1286], ["As", 0.1142, 0.625, 0.1286], ["As", 0.3858, 0.875, 0.1286], ["As", 0.6142, 0.125, 0.1286], ["As", 0.8858, 0.375, 0.1286], ["As", 0.6142, 0.625, 0.1286], ["As", 0.8858, 0.875, 0.1286], ["Al", 0.0029, 0.9976, 0.091], ["In", 0.2555, 0.2478, 0.0862], ["Al", 0.0054, 0.4956, 0.0892], ["In", 0.2605, 0.7411, 0.0839], ["Al", 0.4987, 0.0011, 0.0853], ["In", 0.7505, 0.2511, 0.0868], ["Al", 0.4921, 0.5099, 0.0877], ["In", 0.7514, 0.75, 0.0854], ["As", 0.1218, 0.3825, 0.0462], ["As", 0.4031, 0.1357, 0.0397], ["As", 0.1248, 0.8864, 0.051], ["As", 0.4015, 0.6208, 0.0335], ["As", 0.6199, 0.3979, 0.0499], ["As", 0.8958, 0.1231, 0.0503], ["As", 0.6161, 0.8811, 0.0424], ["As", 0.9073, 0.6286, 0.0485], ["Al", 0.0042, 0.2499, 0.0088], ["In", 0.2241, 0.0392, 0.0089], ["Al", 0.0048, 0.7767, 0.0078], ["In", 0.2828, 0.455, 0.9985], ["Al", 0.5408, 0.2694, 0.0028], ["In", 0.7921, 0.9768, 0.0087], ["Al", 0.5463, 0.7483, 0.9923], ["In", 0.7534, 0.5316, 0.0092], ["O", 0.8521, 0.2548, 0.7205], ["O", 0.2187, 0.1908, 0.767], ["Si", 0.8292, 0.9043, 0.4962], ["Sc", 0.7536, 0.6268, 0.8287], ["O", 0.3457, 0.94, 0.7631], ["Si", 0.1373, 0.7084, 0.5954], ["O", 0.0087, 0.754, 0.6026], ["Si", 0.7783, 0.3028, 0.9598], ["O", 0.3149, 0.6876, 0.9151], ["O", 0.6048, 0.7495, 0.7013], ["O", 0.1453, 0.0527, 0.4584], ["O", 0.8776, 0.4148, 0.4559], ["Si", 0.2507, 0.449, 0.4768], ["Si", 0.4878, 0.3274, 0.9218], ["O", 0.9813, 0.4172, 0.6982], ["O", 0.8916, 0.9737, 0.8811], ["O", 0.1961, 0.2861, 0.5621], ["O", 0.0103, 0.3827, 0.847], ["Sc", 0.8058, 0.0745, 0.8316], ["Sc", 0.8229, 0.3194, 0.8413], ["O", 0.2291, 0.3569, 0.9543], ["Si", 0.2241, 0.9992, 0.9215], ["Si", 0.3696, 0.6279, 0.8161], ["O", 0.2608, 0.1341, 0.9293], ["O", 0.8883, 0.6613, 0.9353], ["O", 0.2216, 0.9116, 0.5161], ["O", 0.1291, 0.4952, 0.4652], ["Si", 0.6708, 0.1773, 0.895], ["O", 0.0173, 0.8172, 0.9043], ["O", 0.2437, 0.3121, 0.4883], ["O", 0.7215, 0.5104, 0.5072], ["Si", 0.5949, 0.4618, 0.5165], ["O", 0.5583, 0.4988, 0.7219], ["Si", 0.2688, 0.4768, 0.679], ["O", 0.4909, 0.7991, 0.8793], ["Si", 0.692, 0.4891, 0.9077], ["O", 0.465, 0.7999, 0.9555], ["Si", 0.9845, 0.93, 0.7863], ["O", 0.9461, 0.2362, 0.6521], ["O", 0.2242, 0.7803, 0.6223], ["Si", 0.5556, 0.7139, 0.6574], ["O", 0.6709, 0.7739, 0.8354], ["O", 0.8538, 0.6054, 0.5746], ["Si", 0.8099, 0.2993, 0.7613], ["O", 0.1019, 0.6199, 0.9015], ["O", 0.2803, 0.8227, 0.6983], ["O", 0.1958, 0.7278, 0.4727], ["O", 0.6069, 0.3625, 0.5487], ["O", 0.0414, 0.9003, 0.8294], ["O", 0.6824, 0.6845, 0.9774], ["O", 0.5411, 0.2263, 0.6059], ["O", 0.6877, 0.36, 0.7627], ["Si", 0.5397, 0.8112, 0.8346], ["O", 0.6117, 0.3637, 0.6617], ["Si", 0.4137, 0.6139, 0.5099], ["O", 0.8955, 0.3118, 0.9825], ["O", 0.3164, 0.3341, 0.8187], ["O", 0.3288, 0.9199, 0.9074], ["O", 0.258, 0.6133, 0.6719], ["O", 0.4284, 0.5196, 0.8398], ["O", 0.9888, 0.8183, 0.7604], ["O", 0.9325, 0.1872, 0.856], ["Si", 0.2326, 0.7753, 0.5143], ["O", 0.0666, 0.2098, 0.7158], ["O", 0.0768, 0.707, 0.9712], ["O", 0.4206, 0.991, 0.6931], ["O", 0.8766, 0.2001, 0.5834], ["O", 0.6462, 0.9718, 0.6979], ["Si", 0.8728, 0.3328, 0.5748], ["O", 0.6922, 0.6272, 0.9064], ["Si", 0.0228, 0.7004, 0.9284], ["O", 0.3101, 0.5177, 0.5119], ["O", 0.1063, 0.4969, 0.7881], ["O", 0.7544, 0.4438, 0.9497], ["O", 0.3337, 0.4333, 0.4387], ["Si", 0.8638, 0.1477, 0.628], ["Si", 0.036, 0.7388, 0.7251], ["O", 0.1613, 0.1987, 0.8402], ["O", 0.5187, 0.5652, 0.5355], ["O", 0.4262, 0.745, 0.6488], ["Si", 0.2819, 0.244, 0.5293], ["O", 0.7783, 0.4054, 0.6001], ["O", 0.76, 0.0152, 0.5107], ["O", 0.8793, 0.8353, 0.9955], ["O", 0.1398, 0.7325, 0.5471], ["Si", 0.4387, 0.0161, 0.7869], ["Si", 0.867, 0.5121, 0.607], ["O", 0.4015, 0.4418, 0.6745], ["O", 0.155, 0.5746, 0.5971], ["O", 0.895, 0.8494, 0.5328], ["O", 0.7437, 0.8085, 0.4791], ["Si", 0.5351, 0.4689, 0.676], ["O", 0.1209, 0.0056, 0.8901], ["Si", 0.7933, 0.9686, 0.9155], ["Si", 0.9887, 0.4753, 0.8096], ["Si", 0.1336, 0.1151, 0.7402], ["Si", 0.2518, 0.0111, 0.4853], ["O", 0.7787, 0.501, 0.7153], ["O", 0.8176, 0.0387, 0.9537], ["O", 0.3581, 0.7296, 0.5275], ["O", 0.5484, 0.1675, 0.6826], ["O", 0.7507, 0.4588, 0.8669], ["O", 0.4535, 0.3334, 0.9678], ["O", 0.9748, 0.4162, 0.5957], ["Sc", 0.9448, 0.8613, 0.646], ["O", 0.6953, 0.0406, 0.8911], ["O", 0.7471, 0.8408, 0.9233], ["O", 0.2052, 0.0308, 0.7127], ["Si", 0.8473, 0.4659, 0.4998], ["O", 0.9211, 0.9371, 0.4623], ["Si", 0.6106, 0.233, 0.6465], ["O", 0.5957, 0.1403, 0.5377], ["O", 0.4629, 0.7236, 0.809], ["O", 0.5543, 0.2063, 0.917], ["O", 0.0514, 0.0392, 0.7682], ["Si", 0.3117, 0.9439, 0.7163], ["Si", 0.8988, 0.5283, 0.6955], ["O", 0.6849, 0.5723, 0.783], ["O", 0.5677, 0.4371, 0.9134], ["O", 0.409, 0.2705, 0.5446], ["O", 0.9357, 0.5747, 0.4961], ["Si", 0.9669, 0.2803, 0.6952], ["O", 0.6857, 0.2164, 0.8511], ["O", 0.148, 0.6777, 0.7438], ["Si", 0.2693, 0.2064, 0.8097], ["Si", 0.2308, 0.6185, 0.8847], ["O", 0.5402, 0.4191, 0.4764], ["Si", 0.686, 0.8491, 0.6805], ["O", 0.7751, 0.2485, 0.9164], ["Si", 0.295, 0.7406, 0.6606], ["Si", 0.5374, 0.0514, 0.7066], ["O", 0.7315, 0.2235, 0.4831], ["O", 0.1807, 0.9478, 0.962], ["O", 0.5232, 0.0729, 0.7544], ["O", 0.5713, 0.5791, 0.6502], ["O", 0.3554, 0.9618, 0.4582], ["O", 0.8821, 0.3658, 0.5298], ["Sc", 0.1499, 0.4095, 0.598], ["O", 0.5821, 0.0613, 0.4656], ["O", 0.1981, 0.3953, 0.6511], ["O", 0.2634, 0.6759, 0.8432], ["Sc", 0.9517, 0.7039, 0.5434], ["O", 0.3157, 0.5781, 0.7774], ["O", 0.248, 0.4822, 0.8786], ["O", 0.5138, 0.9393, 0.8175], ["Si", 0.3479, 0.4159, 0.8548], ["O", 0.0522, 0.8101, 0.6864], ["O", 0.2865, 0.1149, 0.5136], ["O", 0.6776, 0.2455, 0.9847], ["O", 0.8192, 0.8346, 0.6819], ["O", 0.0808, 0.2606, 0.9082], ["Si", 0.6682, 0.1113, 0.4981], ["O", 0.9508, 0.6308, 0.72], ["O", 0.395, 0.3305, 0.8882], ["O", 0.9188, 0.5823, 0.8248], ["Si", 0.5379, 0.2476, 0.5589], ["Si", 0.3987, 0.8014, 0.9139], ["O", 0.8091, 0.2022, 0.7938], ["O", 0.1119, 0.1826, 0.9817], ["Si", 0.0532, 0.2534, 0.8619], ["O", 0.8802, 0.5604, 0.6503], ["O", 0.3706, 0.1117, 0.8141], ["O", 0.895, 0.3917, 0.7861], ["O", 0.9061, 0.0213, 0.6329], ["Si", 0.0223, 0.922, 0.8747], ["O", 0.6371, 0.8098, 0.6365], ["Si", 0.6746, 0.4912, 0.7457], ["O", 0.7345, 0.1753, 0.642], ["O", 0.4521, 0.6264, 0.465], ["Si", 0.1747, 0.2384, 0.9419], ["Si", 0.7595, 0.7114, 0.9369], ["O", 0.8555, 0.9639, 0.7965], ["Si", 0.1948, 0.5554, 0.7565], ["O", 0.2203, 0.463, 0.7234]]}, "structure_after_r2scan": {"lattice_angstrom": [[11.771, 0.0, 0.0], [0.0, 11.771, 0.0], [0.0, 0.0, 34.325]], "sites_fractional": [["Al", 0.0053, 0.9872, 0.4307], ["In", 0.2524, 0.2718, 0.4177], ["Al", 0.9841, 0.5101, 0.4481], ["In", 0.272, 0.763, 0.4224], ["Al", 0.4681, 0.9974, 0.4338], ["In", 0.7615, 0.2727, 0.427], ["Al", 0.4595, 0.507, 0.4382], ["In", 0.7578, 0.7719, 0.422], ["As", 0.091, 0.3824, 0.3851], ["As", 0.3917, 0.1337, 0.3852], ["As", 0.1132, 0.8715, 0.3835], ["As", 0.3936, 0.6283, 0.3803], ["As", 0.6068, 0.3863, 0.3888], ["As", 0.894, 0.1294, 0.3891], ["As", 0.5967, 0.8814, 0.3868], ["As", 0.8966, 0.6279, 0.391], ["Al", 0.9992, 0.2482, 0.3422], ["In", 0.2504, 0.0032, 0.3437], ["Al", 0.0008, 0.748, 0.3427], ["In", 0.2445, 0.4981, 0.3443], ["Al", 0.5097, 0.259, 0.3428], ["In", 0.7504, 0.0051, 0.3463], ["Al", 0.5034, 0.7539, 0.3406], ["In", 0.7516, 0.5016, 0.3462], ["As", 0.1142, 0.125, 0.3001], ["As", 0.3858, 0.375, 0.3001], ["As", 0.1142, 0.625, 0.3001], ["As", 0.3858, 0.875, 0.3001], ["As", 0.6142, 0.125, 0.3001], ["As", 0.8858, 0.375, 0.3001], ["As", 0.6142, 0.625, 0.3001], ["As", 0.8858, 0.875, 0.3001], ["Al", 0.0, 0.0, 0.2572], ["In", 0.25, 0.25, 0.2572], ["Al", 0.0, 0.5, 0.2572], ["In", 0.25, 0.75, 0.2572], ["Al", 0.5, 0.0, 0.2572], ["In", 0.75, 0.25, 0.2572], ["Al", 0.5, 0.5, 0.2572], ["In", 0.75, 0.75, 0.2572], ["As", 0.1142, 0.375, 0.2143], ["As", 0.3858, 0.125, 0.2143], ["As", 0.1142, 0.875, 0.2143], ["As", 0.3858, 0.625, 0.2143], ["As", 0.6142, 0.375, 0.2143], ["As", 0.8858, 0.125, 0.2143], ["As", 0.6142, 0.875, 0.2143], ["As", 0.8858, 0.625, 0.2143], ["Al", 0.0, 0.25, 0.1715], ["In", 0.25, 0.0, 0.1715], ["Al", 0.0, 0.75, 0.1715], ["In", 0.25, 0.5, 0.1715], ["Al", 0.5, 0.25, 0.1715], ["In", 0.75, 0.0, 0.1715], ["Al", 0.5, 0.75, 0.1715], ["In", 0.75, 0.5, 0.1715], ["As", 0.1142, 0.125, 0.1286], ["As", 0.3858, 0.375, 0.1286], ["As", 0.1142, 0.625, 0.1286], ["As", 0.3858, 0.875, 0.1286], ["As", 0.6142, 0.125, 0.1286], ["As", 0.8858, 0.375, 0.1286], ["As", 0.6142, 0.625, 0.1286], ["As", 0.8858, 0.875, 0.1286], ["Al", 0.004, 0.9958, 0.0897], ["In", 0.2555, 0.2469, 0.0854], ["Al", 0.005, 0.4948, 0.088], ["In", 0.2612, 0.7395, 0.0834], ["Al", 0.5006, 0.9979, 0.0841], ["In", 0.7533, 0.2478, 0.0867], ["Al", 0.4948, 0.5062, 0.0861], ["In", 0.7492, 0.7497, 0.0851], ["As", 0.1115, 0.3711, 0.0437], ["As", 0.4007, 0.1312, 0.0382], ["As", 0.1191, 0.877, 0.0485], ["As", 0.3963, 0.6126, 0.0315], ["As", 0.62, 0.3885, 0.0475], ["As", 0.8913, 0.1148, 0.0476], ["As", 0.6114, 0.8712, 0.0389], ["As", 0.9022, 0.6258, 0.0466], ["Al", 0.0003, 0.2345, 0.004], ["In", 0.2243, 0.0279, 0.0071], ["Al", 0.0008, 0.7659, 0.0037], ["In", 0.2692, 0.4472, 0.9963], ["Al", 0.5398, 0.2595, 0.0001], ["In", 0.7899, 0.9645, 0.0056], ["Al", 0.5384, 0.7344, 0.989], ["In", 0.7518, 0.5217, 0.0068], ["O", 0.8438, 0.2346, 0.7165], ["O", 0.2172, 0.1728, 0.7629], ["Si", 0.8145, 0.8923, 0.4929], ["Sc", 0.7487, 0.6044, 0.8266], ["O", 0.3377, 0.9212, 0.759], ["Si", 0.1236, 0.6946, 0.5934], ["O", 0.9958, 0.7413, 0.6014], ["Si", 0.7739, 0.2859, 0.9552], ["O", 0.3036, 0.6703, 0.9105], ["O", 0.5925, 0.7385, 0.6999], ["O", 0.1229, 0.0344, 0.4571], ["O", 0.8661, 0.4098, 0.4538], ["Si", 0.2423, 0.4461, 0.4767], ["Si", 0.4838, 0.3088, 0.9181], ["O", 0.9726, 0.3992, 0.6946], ["O", 0.8875, 0.9551, 0.8785], ["O", 0.1789, 0.2736, 0.5552], ["O", 0.005, 0.3608, 0.8421], ["Sc", 0.8009, 0.0516, 0.8285], ["Sc", 0.8165, 0.2979, 0.8384], ["O", 0.2288, 0.3412, 0.9515], ["Si", 0.2244, 0.9838, 0.9188], ["Si", 0.36, 0.6053, 0.8124], ["O", 0.2602, 0.1193, 0.9252], ["O", 0.881, 0.645, 0.9312], ["O", 0.2109, 0.9031, 0.5141], ["O", 0.1145, 0.4787, 0.468], ["Si", 0.6633, 0.1587, 0.8904], ["O", 0.0155, 0.799, 0.9016], ["O", 0.2515, 0.307, 0.4847], ["O", 0.7083, 0.499, 0.505], ["Si", 0.5804, 0.4559, 0.5153], ["O", 0.5503, 0.4789, 0.7202], ["Si", 0.2671, 0.4591, 0.6736], ["O", 0.4796, 0.7728, 0.874], ["Si", 0.6888, 0.4705, 0.9039], ["O", 0.4602, 0.7798, 0.9502], ["Si", 0.9851, 0.9107, 0.7845], ["O", 0.9432, 0.218, 0.6488], ["O", 0.2172, 0.7632, 0.6184], ["Si", 0.5507, 0.6994, 0.6556], ["O", 0.6613, 0.7501, 0.8301], ["O", 0.84, 0.5931, 0.5731], ["Si", 0.8028, 0.275, 0.7581], ["O", 0.0911, 0.6003, 0.8975], ["O", 0.277, 0.8064, 0.6935], ["O", 0.1892, 0.7172, 0.472], ["O", 0.5881, 0.353, 0.546], ["O", 0.0406, 0.8847, 0.8278], ["O", 0.6758, 0.6707, 0.9735], ["O", 0.5347, 0.2148, 0.605], ["O", 0.679, 0.3325, 0.7586], ["Si", 0.5299, 0.7863, 0.8299], ["O", 0.6118, 0.3499, 0.6598], ["Si", 0.402, 0.6118, 0.5114], ["O", 0.8959, 0.2914, 0.9746], ["O", 0.309, 0.3125, 0.8163], ["O", 0.3235, 0.9016, 0.9017], ["O", 0.2526, 0.5952, 0.6664], ["O", 0.4194, 0.4992, 0.8367], ["O", 0.9947, 0.7986, 0.7588], ["O", 0.9263, 0.1674, 0.8534], ["Si", 0.219, 0.7665, 0.5142], ["O", 0.0595, 0.1906, 0.713], ["O", 0.071, 0.688, 0.9682], ["O", 0.4141, 0.9776, 0.6895], ["O", 0.8679, 0.1869, 0.5803], ["O", 0.6392, 0.9596, 0.6954], ["Si", 0.8615, 0.3199, 0.5721], ["O", 0.6862, 0.6088, 0.9025], ["Si", 0.0163, 0.6819, 0.9255], ["O", 0.3006, 0.5132, 0.5122], ["O", 0.0971, 0.4682, 0.7811], ["O", 0.7494, 0.4271, 0.9458], ["O", 0.3192, 0.4452, 0.4366], ["Si", 0.8575, 0.1325, 0.6249], ["Si", 0.0321, 0.7176, 0.7228], ["O", 0.1509, 0.1751, 0.8352], ["O", 0.5094, 0.5614, 0.5353], ["O", 0.4219, 0.7251, 0.6438], ["Si", 0.2737, 0.2315, 0.5254], ["O", 0.7652, 0.3918, 0.5965], ["O", 0.7515, 0.0086, 0.5049], ["O", 0.8811, 0.8291, 0.987], ["O", 0.1226, 0.7248, 0.5454], ["Si", 0.4297, 0.995, 0.7842], ["Si", 0.8533, 0.4982, 0.6051], ["O", 0.4004, 0.4283, 0.6683], ["O", 0.1375, 0.5605, 0.5924], ["O", 0.8941, 0.8448, 0.5271], ["O", 0.7277, 0.7933, 0.4792], ["Si", 0.5333, 0.4542, 0.6739], ["O", 0.1158, 0.9904, 0.8893], ["Si", 0.7858, 0.9512, 0.912], ["Si", 0.9818, 0.4518, 0.8048], ["Si", 0.1294, 0.0971, 0.7372], ["Si", 0.2348, 0.9985, 0.4816], ["O", 0.7699, 0.4824, 0.7143], ["O", 0.8022, 0.0253, 0.9496], ["O", 0.343, 0.7242, 0.53], ["O", 0.5431, 0.1543, 0.681], ["O", 0.7502, 0.4418, 0.8632], ["O", 0.4554, 0.3197, 0.9639], ["O", 0.9622, 0.4038, 0.5929], ["Sc", 0.9356, 0.8468, 0.6459], ["O", 0.691, 0.0222, 0.8855], ["O", 0.7392, 0.8228, 0.9175], ["O", 0.1981, 0.0134, 0.7083], ["Si", 0.8351, 0.4573, 0.4983], ["O", 0.8927, 0.915, 0.4525], ["Si", 0.6062, 0.2191, 0.6453], ["O", 0.5893, 0.1305, 0.537], ["O", 0.4523, 0.7009, 0.8034], ["O", 0.5458, 0.1854, 0.9117], ["O", 0.0501, 0.0199, 0.7655], ["Si", 0.3055, 0.9275, 0.7124], ["Si", 0.8888, 0.51, 0.6939], ["O", 0.675, 0.5425, 0.7827], ["O", 0.5651, 0.4151, 0.9063], ["O", 0.3963, 0.2496, 0.5451], ["O", 0.9226, 0.5672, 0.4951], ["Si", 0.96, 0.2617, 0.6924], ["O", 0.6791, 0.197, 0.8462], ["O", 0.1445, 0.6509, 0.7382], ["Si", 0.2623, 0.1854, 0.8068], ["Si", 0.2201, 0.5993, 0.8807], ["O", 0.5216, 0.4228, 0.4746], ["Si", 0.6782, 0.8353, 0.6799], ["O", 0.7658, 0.2338, 0.9112], ["Si", 0.2906, 0.7229, 0.6563], ["Si", 0.5297, 0.0374, 0.7047], ["O", 0.7089, 0.2162, 0.4791], ["O", 0.1898, 0.9322, 0.9601], ["O", 0.5135, 0.0556, 0.7521], ["O", 0.5738, 0.5652, 0.6492], ["O", 0.3353, 0.9438, 0.4519], ["O", 0.8695, 0.3535, 0.5269], ["Sc", 0.138, 0.3951, 0.5933], ["O", 0.5607, 0.0496, 0.4662], ["O", 0.1977, 0.3793, 0.6446], ["O", 0.2521, 0.6539, 0.8384], ["Sc", 0.936, 0.6958, 0.5425], ["O", 0.3084, 0.5507, 0.7738], ["O", 0.2368, 0.4628, 0.8744], ["O", 0.5051, 0.9152, 0.8131], ["Si", 0.3393, 0.396, 0.8523], ["O", 0.0463, 0.7896, 0.6839], ["O", 0.2794, 0.1065, 0.5056], ["O", 0.6742, 0.2304, 0.9807], ["O", 0.8114, 0.8202, 0.6821], ["O", 0.0816, 0.2454, 0.904], ["Si", 0.6534, 0.1022, 0.496], ["O", 0.9417, 0.6141, 0.7173], ["O", 0.3862, 0.3133, 0.8861], ["O", 0.9139, 0.5611, 0.8189], ["Si", 0.5273, 0.2353, 0.5583], ["Si", 0.3906, 0.7816, 0.9095], ["O", 0.8065, 0.1776, 0.7901], ["O", 0.11, 0.167, 0.9777], ["Si", 0.0475, 0.2332, 0.8586], ["O", 0.8665, 0.543, 0.6487], ["O", 0.3617, 0.0892, 0.8113], ["O", 0.8865, 0.3692, 0.7818], ["O", 0.8973, 0.0045, 0.6287], ["Si", 0.0193, 0.906, 0.8732], ["O", 0.6344, 0.7943, 0.6353], ["Si", 0.6657, 0.4657, 0.7446], ["O", 0.7288, 0.1603, 0.6391], ["O", 0.4364, 0.6337, 0.4664], ["Si", 0.1741, 0.2232, 0.9385], ["Si", 0.752, 0.6951, 0.933], ["O", 0.8548, 0.9425, 0.7932], ["Si", 0.1895, 0.5287, 0.7519], ["O", 0.2189, 0.4405, 0.7175]]}, "definitions": "The barrier for holes is the channel's valence edge less the insulator's, and that for electrons is the insulator's conduction edge less the channel's. By our own rule, the glass's valence edge passes over one filled level for every 20 anions, which in oxides usually puts it 0.2 to 0.7 eV under the highest, and with nitrogen can put it further. Its conduction edge passes over up to as many empty levels that are spread over fewer than ten atoms.", "run_times": ["r²SCAN and HSE06 on the channel's crystal in our DFT code (8 atoms): 322 s on 16 vCPUs (Intel Xeon).", "melt, quench and vibrations of the glass with PET-MAD, 6 runs (115 atoms): 929 to 3,135 s each on 4 vCPUs (AMD EPYC, Intel Xeon).", "r²SCAN relaxation of the glass in our DFT code, 6 runs (115 atoms): 183 to 496 s each on 16 vCPUs (AMD EPYC, Intel Xeon).", "levels of the glass in our DFT code, once with HSE06 and twice with dielectric-dependent PBE0, 6 runs (115 atoms): 244 to 432 s each on 16 vCPUs (AMD EPYC, Intel Xeon).", "melt and quench of the insulator on the channel with PET-MAD, 10 runs (262 atoms): 617 to 1,680 s each on 16 vCPUs (AMD EPYC, Intel Xeon).", "r²SCAN relaxation of the stack in our DFT code, 10 runs (262 atoms): 230 to 549 s each on 16 vCPUs (AMD EPYC, Intel Xeon)."]}